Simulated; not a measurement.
{"formula": "Ti2Be17", "space_group": "R-3m", "property": "Seebeck coefficient against doping and temperature", "of": {"carriers": "electrons"}, "method": {"name": "Boltzmann equation at a constant relaxation time, on HSE06's bands with spin–orbit coupling, as our own script fitted them to its levels and r²SCAN's", "program": "The DFT code and BoltzTraP2 26.3.1", "known_error": "In our tests on five undoped semimetals at 300 K, it had the wrong sign in two, and missed the measured coefficients by 8 to 79 μV/K, while it gave another, Fe₂VAl, a false gap of about 1 eV. In later tests with the DFT code on ScAs and WSi₂, whose bands overlap by over 1 eV, it had the right signs, and missed their small coefficients by up to 7 μV/K. Our only test on a doped crystal whose bands overlap by over 0.1 eV in r²SCAN was Cu₃SbSe₄, which is really a semiconductor, and there it missed measured coefficients by up to 370 μV/K."}, "notes": ["Each mass is that of one parabolic band with as many electrons and the same conductivity or Seebeck coefficient. Those are of the electrons alone, and count the undoped crystal's own among them.", "The values without an axis are for grains of all orientations side by side.", "While one sign of carrier conducts, the coefficient depends on how the relaxation time changes with energy, and not on its length. The second set of values has scattering in proportion to the density of states, which in doped crystals missed measurements by more, nearly always falling short, and sometimes had the wrong sign. Among undoped semimetals it had the measured sign in CoSi, NbP, NbAs, TaAs and ScAs, but on r²SCAN's bands not in Fe₂VAl.", "Doping only moves the Fermi level in the static crystal's bands, which is crude at 10²¹ per cm³. Phonon drag and polarons are left out, and whether the crystal can be so doped or so heated isn't calculated."], "caution": "Some of these results are doubtful; see the notes after them.", "structure": {"cell": {"a": 7.332, "c": 10.73}, "sites": [["Ti", "6c", 0, 0, 0.3362], ["Be", "6c", 0, 0, 0.0988], ["Be", "9d", 0.5, 0, 0.5], ["Be", "18f", 0.2951, 0, 0], ["Be", "18h", 0.1645, 0.8355, 0.4889]], "relaxed_in": "r²SCAN", "starting_structure": "a calculated one from the Materials Project"}, "values": {"seebeck_coefficient_microvolt_per_K": null}, "ground_state": {"method": "r²SCAN", "program": "dft", "energy_above_hull_meV_per_atom": 0, "magnetic_order": "none"}, "notes_on_the_results": {"notes": ["The interpolation misses further points by about 14 meV, which is more than our check allows. So the figures are only a guide, and aren't counted as this crystal's values.", "The bands are r²SCAN's, corrected by a fit to HSE06's own levels at 65 k-points. Near the edges the fit misses a point that is left out of it by about 12 meV, on average.", "The bands have an overlap of 1.12 eV, against an overlap of 0.97 eV in r²SCAN with spin–orbit coupling. A narrow gap or an overlap can change much with the method, and these results with it.", "Within 0.3 eV of their bottom, the conduction bands have minima at a point near k = (0.28, 0, 0.61) (6 valleys), at a point near k = (0.17, 0.17, 0) (6 valleys, 0.04 eV higher) and at a point near k = (0, 0.28, 0.1) (6 valleys, 0.04 eV higher). Here k is in the reciprocal axes of the conventional cell. Valleys with a barrier of under 15 meV between them count as one.", "BoltzTraP2 interpolated the bands from 750 k-points that symmetry leaves distinct, and misses further points in and around the overlap by about 14 meV.", "If the real crystal has a gap, even HSE06 may leave it too narrow or closed, since the structure was relaxed without one, which can move the bonds that set it.", "The undoped crystal's own electrons and holes change the coefficient by 10 μV/K or more up to 10²¹ per cm³ at 300 K, up to 10²¹ at 600 K and up to 10²¹ at 900 K, and the second set's often at heavier doping and lower temperature too. Those values, of which some even have their sign reversed, hang on the overlap, and on giving electrons and holes the same relaxation time.", "The undoped values hang on the overlap, and the coefficient above all on the assumption that electrons and holes have the same relaxation time.", "No doping that was calculated gives the coefficient the carriers' own sign, so they have no power factor."]}, "run_times": {"this_property": ["r²SCAN+SOC single point with band energies, 11 runs (19 atoms, 400 k-points): from 11 s (bands at 10 k-points) to 24 s (bands at 134 k-points) on 16 vCPUs (AMD EPYC), summing to 3.3 min.", "Gaussian-process model of a hybrid's correction to the bands, 4 runs: 1 to 2 s each on 4 vCPUs (AMD EPYC), summing to 7 s.", "HSE06+SOC single point with band energies, 3 runs (19 atoms, 50 k-points, light settings): from 85 s (bands at 17 k-points) to 2.0 min (bands at 21 k-points) on 16 vCPUs (AMD EPYC), summing to 5.0 min.", "BoltzTraP2, band interpolation and Boltzmann transport (19 atoms, 11 bands, 750 irreducible k-points): 29 s on 4 vCPUs (AMD EPYC).", "BoltzTraP2, band interpolation and search for valleys (19 atoms, 11 bands, 750 irreducible k-points): 21 s on 4 vCPUs (AMD EPYC).", "Together these used 2.3 vCPU-hours."]}}